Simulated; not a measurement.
{"formula": "Zr2Rh", "space_group": "I4/mmm", "property": "plasma frequency and Fermi velocity", "method": {"name": "r²SCAN", "program": "The DFT code and BoltzTraP2 26.3.1", "known_error": "In our tests on 28 metals, its plasma frequencies missed the measured ones by 13% in the median and were mostly too high, most of all in the magnets Fe and FeSn, at 1.7 and 2.6 times the measured."}, "notes": ["BoltzTraP2 interpolated the bands from 338 irreducible k-points. The sums over the Fermi surface are at 300 K, without spin–orbit coupling. The plasma frequency is Drude's, unscreened. All electrons are taken to have one mean free path λ, which isn't calculated. Correlations that make electrons heavier are left out."], "values": {"plasma_frequency_eV": 3.99, "rms_fermi_velocity_1e5_m_per_s": 4.01, "resistivity_times_mean_free_path_1e-16_ohm_m2": 13.5, "lowest_plasma_frequency_eV": 3.47, "highest_plasma_frequency_eV": 4.22, "resistivity_times_mean_free_path_along_best_axis_1e-16_ohm_m2": 12.3, "resistivity_times_mean_free_path_along_worst_axis_1e-16_ohm_m2": 16.7}, "structure": {"cell": {"a": 3.302, "c": 10.598}, "sites": [["Zr", "4e", 0, 0, 0.3457], ["Rh", "2a", 0, 0, 0]], "relaxed_in": "r²SCAN", "starting_structure": "a calculated one from the Alexandria database"}, "ground_state": {"method": "r²SCAN", "program": "dft", "energy_above_hull_meV_per_atom": 0, "magnetic_order": "none"}, "notes_on_the_results": {"notes": ["The plasma frequency is 4.22 eV in the ab plane and 3.47 along c, with a root mean square of 3.99. On their own k-mesh, these sums have 0.73 states per eV and atom at the Fermi level.", "The resistivity times λ is 12.3 × 10⁻¹⁶ Ω m² in the ab plane and 16.7 along c, with a harmonic mean of 13.5."]}, "run_times": {"this_property": ["r²SCAN single point with band energies, 3 runs (3 atoms, 800 k-points): from 6 s (bands at 117 k-points) to 8 s (bands at 320 k-points) on 4 vCPUs (AMD EPYC), summing to 22 s.", "BoltzTraP2, band interpolation and Boltzmann transport, 2 runs (3 atoms, 3 bands): 5 s (117 irreducible k-points) and 9 s (338 irreducible k-points) on 4 vCPUs (Intel Xeon).", "Together these used 2.4 vCPU-minutes."]}}